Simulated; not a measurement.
{"formula": "EuAu", "space_group": "Pnma", "property": "Mössbauer parameters", "of": {"nucleus": "197Au"}, "method": {"name": "r²SCAN", "program": "dft", "known_error": "Those of linear gold(I) were 11 to 38% too small, and those of square-planar gold(III) up to 1.9 mm/s off, most of all where the measured one is near zero. These runs use the DFT code's usual PAW data, as the ground state did."}, "notes": ["The hyperfine field rests on the calculated magnetic order, leaves out its orbital and dipolar parts, which can be as large, and isn't given as a value. It has hardly been tested at this nucleus, and may be several times off.", "Spin–orbit coupling is left out, which can move the gradients at and beside Eu and Au. In our tests it moved some heavy elements' by next to nothing, and Bi's in Bi₂Se₃ by over half.", "The gradients are those of the magnetic state, whose order, uneven filling of the orbitals or slight distortion can give a site a gradient or an asymmetry that the structure's symmetry forbids.", "The line was fitted to shifts from −1.47 to +2.45 mm/s, so one outside that range may be further off.", "The remaining notes are on the crystal's structure and ground state.", "r²SCAN puts Eu's filled 4f levels too high, which narrows the gap of a compound of divalent Eu or closes it, and its volume can be 5% too small.", "r²SCAN can choose the wrong magnetic order in a metal."], "caution": "The crystal's structure or ground state is in some doubt; see the notes after the results.", "values": {"sites": {"Au": {"isomer_shift_mm_per_s": null, "quadrupole_splitting_mm_per_s": 1.48, "Vzz_1e21_V_per_m2": 12.8, "asymmetry": 0.74, "Vzz_axis": "at 88° to its shortest bond (to Au)", "contact_hyperfine_field_T": null}}}, "structure": {"cell": {"a": 7.697, "b": 4.707, "c": 5.986}, "sites": [["Eu", "4c", 0.1826, 0.25, 0.1392], ["Au", "4c", 0.0402, 0.25, 0.6433]], "relaxed_in": "r²SCAN", "starting_structure": "a calculated one from the Materials Project"}, "ground_state": {"method": "r²SCAN", "program": "dft", "energy_above_hull_meV_per_atom": 0, "magnetic_order": "ferromagnetic"}, "notes_on_the_results": {"notes": ["The parameters are for atoms at rest. Velocities are for the γ ray of 77.3 keV. The splitting has the sign of eQVzz, for the ground level's tabulated quadrupole moment Q of +547 mb (Stone, IAEA, INDC(NDS)-0833, 2021).", "At Au the isomer shift comes out as +6.99 mm/s.", "At Au the calculation gives a contact hyperfine field of −98.2 T, counted as positive along the crystal's net spin moment.", "By Löwdin's projections in the DFT code, Au's d orbitals hold 9.64 electrons, and dxy + dx²−y² − (dxz + dyz)/2 − dz² is −0.01, with z along the axis of Vzz. These counts move charge from anions to cations, so they compare only between sites with like neighbours, and to about 0.03 electron. A positive imbalance makes Vzz more positive, but uneven p orbitals, which aren't counted, often outweigh it.", "The isomer shift is against a source in Pt, from the density at the nucleus by a straight line that is fitted to the measured shifts of 12 sites. It misses those by nearly a fifth of their range, so the shift isn't given as a value.", "The remaining notes are on the crystal's structure and ground state.", "Spin–orbit coupling takes the ground state's density of states at the Fermi level from 0.70 to 1.00 per eV per atom. So large a change may come from a sharp peak, and is then unreliable."]}, "run_times": {"this_property": ["r²SCAN single point with electric field gradients (8 atoms, 1,820 k-points, spin-polarised): 2.7 min on 16 vCPUs (Intel Xeon).", "r²SCAN single point with electric field gradients on a coarser k-mesh as a check (8 atoms, 840 k-points, spin-polarised): 54 s on 16 vCPUs (Intel Xeon).", "r²SCAN single point (8 atoms, 504 k-points, spin-polarised): 62 s on 16 vCPUs (AMD EPYC).", "Together these used 74 vCPU-minutes."]}}